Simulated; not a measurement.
{"formula": "SiC", "space_group": "P3m1", "property": "dielectric response", "method": {"name": "r²SCAN perturbation theory, at 0 K", "program": "dft", "known_error": "In our tests against measurements, in r²SCAN, electronic permittivities of main-group and closed-shell compounds were typically 4% too high (65 crystals), and static ones under 20 were 4% off (85, mostly measured at room temperature)."}, "notes": ["The indices and the reflectance, at normal incidence, hold well below the gap and above the vibrations, and the polarisability is by Clausius and Mossotti's relation. A single permittivity is a mean over directions, and the single index and the reflectance follow from the mean electronic permittivity. The principal indices are listed lowest first, and the birefringence is their spread.", "Tensors have x along a and y in the plane of a and b, and a Born tensor is that of the atom at its site's listed position, with a row for each direction of the field. An element's sites are numbered in the structure's order.", "The listed frequencies are harmonic, at Γ and transverse, with each degenerate set given once. Stability away from Γ wasn't calculated.", "The static permittivity is for a cell that keeps its shape, so it leaves out any part from a piezoelectric strain.", "The remaining notes are on the crystal's structure and ground state.", "The gap in r²SCAN is typically 20 to 30% too narrow, by our tests."], "caution": "Some of these results are doubtful; see the notes after them.", "values": {"static_permittivity": 9.94, "electronic_permittivity": 6.61, "ionic_permittivity": 3.32, "refractive_index": 2.57, "principal_refractive_indices": [2.558, 2.558, 2.599], "birefringence": 0.041, "reflectance_below_the_gap": 0.194, "electronic_polarisability_Å3_per_formula_unit": 3.21, "static_permittivity_tensor": [[9.78, 0, 0], [0, 9.78, 0], [0, 0, 10.3]], "electronic_permittivity_tensor": [[6.54, 0, 0], [0, 6.54, 0], [0, 0, 6.75]], "born_charges_e": [{"site": "Si1", "mean": 2.75, "tensor": [[2.72, 0, 0], [0, 2.72, 0], [0, 0, 2.8]]}, {"site": "Si2", "mean": 2.77, "tensor": [[2.7, 0, 0], [0, 2.7, 0], [0, 0, 2.9]]}, {"site": "Si3", "mean": 2.77, "tensor": [[2.7, 0, 0], [0, 2.7, 0], [0, 0, 2.9]]}, {"site": "Si4", "mean": 2.75, "tensor": [[2.72, 0, 0], [0, 2.72, 0], [0, 0, 2.8]]}, {"site": "Si5", "mean": 2.77, "tensor": [[2.7, 0, 0], [0, 2.7, 0], [0, 0, 2.89]]}, {"site": "Si6", "mean": 2.75, "tensor": [[2.72, 0, 0], [0, 2.72, 0], [0, 0, 2.8]]}, {"site": "Si7", "mean": 2.77, "tensor": [[2.7, 0, 0], [0, 2.7, 0], [0, 0, 2.89]]}, {"site": "Si8", "mean": 2.67, "tensor": [[2.7, 0, 0], [0, 2.7, 0], [0, 0, 2.63]]}, {"site": "Si9", "mean": 2.67, "tensor": [[2.69, 0, 0], [0, 2.69, 0], [0, 0, 2.63]]}, {"site": "Si10", "mean": 2.67, "tensor": [[2.69, 0, 0], [0, 2.69, 0], [0, 0, 2.63]]}, {"site": "Si11", "mean": 2.75, "tensor": [[2.72, 0, 0], [0, 2.72, 0], [0, 0, 2.8]]}, {"site": "Si12", "mean": 2.77, "tensor": [[2.7, 0, 0], [0, 2.7, 0], [0, 0, 2.89]]}, {"site": "Si13", "mean": 2.75, "tensor": [[2.72, 0, 0], [0, 2.72, 0], [0, 0, 2.8]]}, {"site": "Si14", "mean": 2.77, "tensor": [[2.7, 0, 0], [0, 2.7, 0], [0, 0, 2.89]]}, {"site": "Si15", "mean": 2.75, "tensor": [[2.72, 0, 0], [0, 2.72, 0], [0, 0, 2.8]]}, {"site": "Si16", "mean": 2.77, "tensor": [[2.7, 0, 0], [0, 2.7, 0], [0, 0, 2.9]]}, {"site": "Si17", "mean": 2.77, "tensor": [[2.7, 0, 0], [0, 2.7, 0], [0, 0, 2.9]]}, {"site": "Si18", "mean": 2.67, "tensor": [[2.7, 0, 0], [0, 2.7, 0], [0, 0, 2.63]]}, {"site": "Si19", "mean": 2.67, "tensor": [[2.7, 0, 0], [0, 2.7, 0], [0, 0, 2.63]]}, {"site": "Si20", "mean": 2.67, "tensor": [[2.69, 0, 0], [0, 2.69, 0], [0, 0, 2.62]]}, {"site": "Si21", "mean": 2.67, "tensor": [[2.69, 0, 0], [0, 2.69, 0], [0, 0, 2.62]]}, {"site": "Si22", "mean": 2.67, "tensor": [[2.69, 0, 0], [0, 2.69, 0], [0, 0, 2.62]]}, {"site": "Si23", "mean": 2.67, "tensor": [[2.69, 0, 0], [0, 2.69, 0], [0, 0, 2.62]]}, {"site": "Si24", "mean": 2.67, "tensor": [[2.69, 0, 0], [0, 2.69, 0], [0, 0, 2.63]]}, {"site": "Si25", "mean": 2.75, "tensor": [[2.72, 0, 0], [0, 2.72, 0], [0, 0, 2.8]]}, {"site": "Si26", "mean": 2.77, "tensor": [[2.7, 0, 0], [0, 2.7, 0], [0, 0, 2.9]]}, {"site": "Si27", "mean": 2.77, "tensor": [[2.7, 0, 0], [0, 2.7, 0], [0, 0, 2.9]]}, {"site": "C1", "mean": -2.74, "tensor": [[-2.69, 0, 0], [0, -2.69, 0], [0, 0, -2.82]]}, {"site": "C2", "mean": -2.72, "tensor": [[-2.68, 0, 0], [0, -2.68, 0], [0, 0, -2.8]]}, {"site": "C3", "mean": -2.73, "tensor": [[-2.71, 0, 0], [0, -2.71, 0], [0, 0, -2.78]]}, {"site": "C4", "mean": -2.73, "tensor": [[-2.69, 0, 0], [0, -2.69, 0], [0, 0, -2.82]]}, {"site": "C5", "mean": -2.73, "tensor": [[-2.71, 0, 0], [0, -2.71, 0], [0, 0, -2.77]]}, {"site": "C6", "mean": -2.73, "tensor": [[-2.69, 0, 0], [0, -2.69, 0], [0, 0, -2.82]]}, {"site": "C7", "mean": -2.73, "tensor": [[-2.71, 0, 0], [0, -2.71, 0], [0, 0, -2.77]]}, {"site": "C8", "mean": -2.72, "tensor": [[-2.72, 0, 0], [0, -2.72, 0], [0, 0, -2.73]]}, {"site": "C9", "mean": -2.72, "tensor": [[-2.72, 0, 0], [0, -2.72, 0], [0, 0, -2.73]]}, {"site": "C10", "mean": -2.72, "tensor": [[-2.72, 0, 0], [0, -2.72, 0], [0, 0, -2.73]]}, {"site": "C11", "mean": -2.73, "tensor": [[-2.69, 0, 0], [0, -2.69, 0], [0, 0, -2.82]]}, {"site": "C12", "mean": -2.73, "tensor": [[-2.71, 0, 0], [0, -2.71, 0], [0, 0, -2.77]]}, {"site": "C13", "mean": -2.73, "tensor": [[-2.69, 0, 0], [0, -2.69, 0], [0, 0, -2.82]]}, {"site": "C14", "mean": -2.73, "tensor": [[-2.71, 0, 0], [0, -2.71, 0], [0, 0, -2.77]]}, {"site": "C15", "mean": -2.74, "tensor": [[-2.69, 0, 0], [0, -2.69, 0], [0, 0, -2.82]]}, {"site": "C16", "mean": -2.72, "tensor": [[-2.68, 0, 0], [0, -2.68, 0], [0, 0, -2.8]]}, {"site": "C17", "mean": -2.73, "tensor": [[-2.71, 0, 0], [0, -2.71, 0], [0, 0, -2.78]]}, {"site": "C18", "mean": -2.72, "tensor": [[-2.72, 0, 0], [0, -2.72, 0], [0, 0, -2.73]]}, {"site": "C19", "mean": -2.72, "tensor": [[-2.72, 0, 0], [0, -2.72, 0], [0, 0, -2.73]]}, {"site": "C20", "mean": -2.72}, {"site": "C21", "mean": -2.72}, {"site": "C22", "mean": -2.72}, {"site": "C23", "mean": -2.72}, {"site": "C24", "mean": -2.72, "tensor": [[-2.72, 0, 0], [0, -2.72, 0], [0, 0, -2.73]]}, {"site": "C25", "mean": -2.74, "tensor": [[-2.69, 0, 0], [0, -2.69, 0], [0, 0, -2.82]]}, {"site": "C26", "mean": -2.72, "tensor": [[-2.68, 0, 0], [0, -2.68, 0], [0, 0, -2.8]]}, {"site": "C27", "mean": -2.73, "tensor": [[-2.71, 0, 0], [0, -2.71, 0], [0, 0, -2.78]]}], "infrared_active_frequencies_cm-1": [36, 36, 65, 65, 71, 71, 104, 104, 130, 130, 134, 135, 161, 164, 187, 188, 194, 194, 208, 209, 225, 228, 241, 243, 254, 254, 255, 255, 262, 263, 268, 268, 271, 271, 313, 315, 369, 370, 421, 422, 467, 471, 511, 514, 549, 550, 579, 581, 602, 602, 614, 614, 769, 769, 770, 770, 770, 771, 772, 773, 774, 775, 781, 782, 784, 784, 787, 787, 789, 790, 791, 793, 794, 796, 796, 798, 798, 800, 800, 800, 845, 846, 852, 852, 863, 864, 878, 878, 892, 894, 907, 910, 922, 923, 935, 936, 944, 949, 955, 957, 963, 964, 968, 968, 971, 971], "permittivity_that_each_adds": [0.0, 0.0, 0.0, 0.0, 0.0, 0.0, 0.0, 0.0, 0.0, 0.0, 0.0, 0.0, 0.0, 0.0, 0.0, 0.0, 0.0, 0.0, 0.0, 0.0, 0.0, 0.0, 0.0, 0.0, 0.0, 0.0, 0.0, 0.0, 0.0, 0.0, 0.0, 0.0, 0.0, 0.0, 0.0, 0.0, 0.0, 0.0, 0.0, 0.0, 0.0, 0.0, 0.0, 0.0, 0.0, 0.0, 0.0, 0.0, 0.0, 0.0, 0.0, 0.0, 0.0, 0.0, 0.0, 0.0, 0.0, 0.0, 0.0, 0.0, 0.0, 0.0, 0.0, 0.0, 0.0, 0.0, 0.0, 0.0, 1.16, 0.0, 0.0, 0.0, 0.0, 0.0, 0.0, 0.0, 0.0, 0.16, 0.01, 1.99, 0.0, 0.0, 0.0, 0.0, 0.0, 0.0, 0.0, 0.0, 0.0, 0.0, 0.0, 0.0, 0.0, 0.0, 0.0, 0.0, 0.0, 0.0, 0.0, 0.0, 0.0, 0.0, 0.0, 0.0, 0.0, 0.0], "other_optical_frequencies_cm-1": [], "highest_polar_longitudinal_frequency_cm-1": 978}, "measured": ["Measured on SiC (phase not stated): electronic permittivity 6.7 (approximate).", "Measured on SiC (phase not stated): electronic permittivity 6.7 (table mostly at 300 K).", "Measured on SiC (3-layer polytype, F-43m): highest zone-centre phonon 795 cm⁻¹ (Raman).", "Measured on SiC (trigonal): refractive index 2.654 (293 K).", "Measured on SiC (wurtzite, P63mc): refractive index 2.648 (at 589.5 nm).", "Measured on SiC (moissanite, P63mc): size of the birefringence 0.043 (synthetic).", "Measured on SiC (6-layer polytype, P63mc): size of the birefringence 0.043 (at 589 nm, Thibault's sodium-light value).", "Measured on SiC (phase not stated): size of the birefringence 0.043 (visible).", "Measured on SiC (α, P63mc): static permittivity 9.8 (hexagonal, polytype uncertain).", "Measured on SiC (4H, P63mc): static permittivity 10.1 (298 K).", "Measured on SiC (phase not stated): static permittivity 9.75.", "Measured on SiC (cubic, F-43m): zone-centre LO phonon 972 cm⁻¹.", "Measured on SiC (3C, F-43m): zone-centre LO phonon 973.6 cm⁻¹ (6 K, Raman scattering).", "Measured on SiC (3C, F-43m): zone-centre LO phonon 971 cm⁻¹ (single crystal, 298 K, Raman)."], "structure": {"cell": {"a": 3.078, "c": 67.986}, "sites": [["Si", "1a", 0, 0, 0], ["Si", "1a", 0, 0, 0.0741], ["Si", "1a", 0, 0, 0.1482], ["Si", "1a", 0, 0, 0.2963], ["Si", "1a", 0, 0, 0.3704], ["Si", "1a", 0, 0, 0.5185], ["Si", "1a", 0, 0, 0.5926], ["Si", "1a", 0, 0, 0.7408], ["Si", "1a", 0, 0, 0.8519], ["Si", "1b", "1/3", "2/3", 0.0371], ["Si", "1b", "1/3", "2/3", 0.1852], ["Si", "1b", "1/3", "2/3", 0.2593], ["Si", "1b", "1/3", "2/3", 0.4074], ["Si", "1b", "1/3", "2/3", 0.4815], ["Si", "1b", "1/3", "2/3", 0.6296], ["Si", "1b", "1/3", "2/3", 0.7037], ["Si", "1b", "1/3", "2/3", 0.7778], ["Si", "1b", "1/3", "2/3", 0.926], ["Si", "1c", "2/3", "1/3", 0.1111], ["Si", "1c", "2/3", "1/3", 0.2222], ["Si", "1c", "2/3", "1/3", 0.3333], ["Si", "1c", "2/3", "1/3", 0.4445], ["Si", "1c", "2/3", "1/3", 0.5556], ["Si", "1c", "2/3", "1/3", 0.6667], ["Si", "1c", "2/3", "1/3", 0.8148], ["Si", "1c", "2/3", "1/3", 0.8889], ["Si", "1c", "2/3", "1/3", 0.963], ["C", "1a", 0, 0, 0.0278], ["C", "1a", 0, 0, 0.1019], ["C", "1a", 0, 0, 0.176], ["C", "1a", 0, 0, 0.3241], ["C", "1a", 0, 0, 0.3982], ["C", "1a", 0, 0, 0.5463], ["C", "1a", 0, 0, 0.6204], ["C", "1a", 0, 0, 0.7686], ["C", "1a", 0, 0, 0.8797], ["C", "1b", "1/3", "2/3", 0.0649], ["C", "1b", "1/3", "2/3", 0.213], ["C", "1b", "1/3", "2/3", 0.2871], ["C", "1b", "1/3", "2/3", 0.4352], ["C", "1b", "1/3", "2/3", 0.5093], ["C", "1b", "1/3", "2/3", 0.6574], ["C", "1b", "1/3", "2/3", 0.7315], ["C", "1b", "1/3", "2/3", 0.8056], ["C", "1b", "1/3", "2/3", 0.9538], ["C", "1c", "2/3", "1/3", 0.139], ["C", "1c", "2/3", "1/3", 0.2501], ["C", "1c", "2/3", "1/3", 0.3612], ["C", "1c", "2/3", "1/3", 0.4723], ["C", "1c", "2/3", "1/3", 0.5834], ["C", "1c", "2/3", "1/3", 0.6945], ["C", "1c", "2/3", "1/3", 0.8426], ["C", "1c", "2/3", "1/3", 0.9167], ["C", "1c", "2/3", "1/3", 0.9908]], "relaxed_in": "r²SCAN", "starting_structure": "a calculated one from the Materials Project"}, "ground_state": {"method": "r²SCAN", "program": "dft", "energy_above_hull_meV_per_atom": 0, "magnetic_order": "none"}, "notes_on_the_results": {"notes": ["The k-mesh may be coarse for the vibrations. It wasn't refined further, since a small error in their forces would change the static permittivity by under 4%.", "Of the 3.32 that the ions add to the mean permittivity, 1.99 comes from the vibration at 800 cm⁻¹ (kinetic energy 70% C and 30% Si) and 1.16 from that at 789 cm⁻¹ (70% C and 30% Si). The polar vibrations' mean frequency, weighted by what each adds and taken over inverse squares, is 796 cm⁻¹.", "The lowest optical vibration's kinetic energy is 70% Si and 30% C, and the highest one's 70% C and 30% Si."]}, "run_times": {"this_property": ["r²SCAN DFPT Γ-point phonons, permittivity and Born charges with their ground state (54 atoms, 64 k-points, further k-points of its own for the field's response): 4.0 min on 16 vCPUs (AMD EPYC)."]}}